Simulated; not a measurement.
{"formula": "SrAg", "space_group": "Pnma", "property": "orbital make-up of the electronic states", "method": {"name": "r²SCAN, with Löwdin's projections of the states", "program": "our DFT code", "known_error": "In our tests on 61 crystals, our DFT code and VASP agreed within 0.05 eV on a centre and 1 point on a share nine times in ten, but another choice of orbitals often changes a share by 10 to 60% of itself, and typically moves a centre by 0.1 eV, or by 0.3 for an early metal's d and 0.7 for a metal's p."}, "notes": ["Our DFT code projects the states on free atoms' orbitals, made orthogonal by Löwdin's method, and our own script averages over energy, so counts and shares are approximate.", "A shell's centre is the mean energy of the middle 80% of its filled states, over all its element's atoms, and its marks are the means around their 10% and 90% points. Its count includes its share of the bonds, so a formally empty shell has one too.", "Energies are from the Fermi level, and states are counted down to −12 eV. A shell may have gaps between its marks, so its centre is a mean and needn't be a level. Weight in a distant band can pull a mark far out, and the centre too.", "Densities of states are of both spins, and are converged to about 5%, except beside narrow peaks and in dips. Those at the Fermi level are averaged over about 0.1 eV, so beside a steep edge they take in its tail.", "The rest of the states lies in shells that aren't named, such as most elements' outer s, or in no orbital, as between the atoms. Most metals' empty p shells aren't projected on, so their neighbours' counts and shares take in part of that weight.", "The empty d shell of Sr is projected on for the shares, and not for the counts.", "The d shell of Sr is wide enough to take in part of the neighbours' states, so its weight at the Fermi level can be too high."], "values": {"filled_shells": {"Ag 4d": {"electrons_per_atom": 9.9, "centre_eV": -5.02, "lower_mark_eV": -5.5, "upper_mark_eV": -4.5}}, "states_at_the_fermi_level_per_eV_per_atom": 0.57, "mean_states_per_eV_per_atom_in_ranges_from_the_fermi_level": {"−1.5 to 0 eV": 0.34, "−0.3 to 0 eV": 0.51, "0 to 0.3 eV": 0.56, "0 to 1.5 eV": 0.87}, "shares_at_the_fermi_level_percent": {"Sr 4d": 59, "Ag 4d": 2, "the rest": 39}, "states_at_the_fermi_level_per_eV_per_atom_of_its_element": {"Sr 4d": 0.66, "Ag 4d": 0.027}}, "structure": {"cell": {"a": 16.676, "b": 4.767, "c": 6.362}, "sites": [["Sr", "4c", 0.0348, 0.25, 0.245], ["Sr", "4c", 0.285, 0.25, 0.0079], ["Ag", "4c", 0.1082, 0.25, 0.7569], ["Ag", "4c", 0.3577, 0.25, 0.4967]], "relaxed_in": "r²SCAN", "starting_structure": "a measured one from the Crystallography Open Database"}, "ground_state": {"method": "r²SCAN", "program": "our DFT code", "energy_above_hull_meV_per_atom": 0, "magnetic_order": "none"}, "notes_on_the_results": {"notes": ["Within 1.5 eV of the Fermi level the density of states, per eV and atom and averaged over about 0.1 eV, is highest (1.13) at +0.85 eV. Within 1.5 eV of the Fermi level it is lowest (0.11) at −1.35 eV."]}, "run_times": {"this_property": ["Our DFT code, r²SCAN single point with density of states, 2 runs (16 atoms, 144 k-points, 616-point k-mesh for the density of states): 72 to 80 s each on 16 vCPUs (AMD EPYC).", "Of these, the runs added for the analysis of the shells (methods run: r²SCAN) used 21 vCPU-minutes.", "Of these, the runs added for the analysis of the Fermi level (methods run: r²SCAN) used 19 vCPU-minutes.", "A calculation may also rest on runs that weren't added for it."]}}